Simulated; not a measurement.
{"formula": "ZrPt2Ag", "space_group": "I4/mmm", "property": "Bader charges", "method": {"name": "r²SCAN, with Bader's analysis of the density", "program": "our DFT code", "known_error": "In our tests on over 100 crystals, our DFT code's and VASP's mean charges of an element differed by 0.01 e in the median, and by about 0.3 e at most, in perchlorates, where our DFT code's match a calculation with all the electrons."}, "notes": ["A Bader charge is not an oxidation state: in a salt it's usually smaller, and in an alloy it also counts how the atoms share the space.", "Our own script averages the atoms' charges, and gives any maximum of the density on a bond between two like atoms of a non-metal or metalloid to those atoms.", "Electrons between the atoms, as in an electride, count as an atom's unless the density has a maximum there.", "The values leave out spin–orbit coupling."], "values": {"mean_charges_e": {"Zr": 1.87, "Pt": -0.88, "Ag": -0.11}, "mean_basin_volumes_Å3": {"Zr": 12.2, "Pt": 19.7, "Ag": 15.6}}, "structure": {"cell": {"a": 4.112, "c": 7.949}, "sites": [["Zr", "2a", 0, 0, 0], ["Pt", "4d", 0, 0.5, 0.25], ["Ag", "2b", 0, 0, 0.5]], "relaxed_in": "r²SCAN", "starting_structure": "a calculated one from the Alexandria database"}, "ground_state": {"method": "r²SCAN", "program": "our DFT code", "energy_above_hull_meV_per_atom": 63, "magnetic_order": "none"}, "run_times": {"this_property": ["Our DFT code, r²SCAN single point with Bader charges (4 atoms, 3,456 k-points): 19 s on 4 vCPUs (AMD EPYC)."]}}